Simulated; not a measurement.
{"formula": "Na3VO2(HIO6)·5H2O", "space_group": "P-1", "property": "relaxed structure and formation energy", "method": {"name": "r²SCAN+rVV10", "program": "dft", "known_error": "On layered crystals in our tests, it missed measured formation enthalpies by 0.08 eV per atom and volumes by 1.9% on average. Its competing phases and elements may have used any of our builds. Put on one zero, their energies agreed within 0.13 meV per atom in nine of ten, but about one magnetic run in fifty ended in another state."}, "notes": ["The values with spin–orbit coupling rest on a further run, with no atom moved. All the others leave it out.", "The hull is built from a list of measured and predicted phases of these elements, in the same method. Most of those were relaxed by a learned potential and then loosely by DFT, which in a few left the potential's cell as it was.", "In our tests the cohesive energies of 22 transition metals missed by 0.4 eV per atom on average, and a compound carries its elements' errors in proportion.", "The formation energy leaves out zero-point energy, which matters with so much hydrogen.", "A label such as Na1 counts that element's sites, in the structure's order.", "Our list of phases has no other structure of this formula, so none was compared.", "In a chromate or an alkali metal's vanadate, the gap in r²SCAN+rVV10 can be too wide, as four were by 15 to 23% in our tests."], "values": {"formation_energy_eV_per_atom": -1.342, "energy_above_hull_meV_per_atom": 0, "cohesive_energy_eV_per_atom": 3.84, "band_gap_eV": 3.31, "gap_is_direct": false, "least_direct_gap_eV": 3.32, "density_g_per_cm3": 2.79, "volume_Å3_per_atom": 9.57, "magnetic_order": "none", "formation_energy_with_spin_orbit_eV_per_atom": -1.339, "band_gap_with_spin_orbit_eV": 3.31, "least_direct_gap_with_spin_orbit_eV": 3.33, "dimensions_of_bonding": 2, "is_polar": false, "nearest_neighbours_Å": {"H–O": 0.97, "V–O": 1.62, "I–O": 1.81, "Na–O": 2.28}, "neighbours": {"Na1": "7 O (6 at 2.37 to 2.52 and 1 at 2.96 Å) [1 more O at 3.12 Å]", "Na2": "6 O at 2.32 to 2.41 Å [NaO₆ octahedron, angles 81 to 101°]", "Na3": "6 O at 2.28 to 2.57 Å", "V": "6 O (5 at 1.62 to 2.07 and 1 at 2.62 Å) [VO₆ octahedron, uneven bonds, angles 68 to 107°]", "H1, H5, H9 and H11": "1 O at 0.98 to 1.00 Å, facing 1 O at 1.69 to 1.74 Å (O–H···O 163 to 175°)", "H2, H3, H4, H6, H7, H8 and H10": "1 O at 0.97 to 0.98 Å, facing 1 O at 1.77 to 1.98 Å (O–H···O 145 to 170°)", "I": "6 O at 1.81 to 1.95 Å [IO₆ octahedron, angles 81 to 97°]", "O1, O2 and O5": "2 H at 0.97 to 0.99 Å (102 to 108° apart) and 2 Na at 2.29 to 2.41 Å (Na–O–Na 92 to 118°)", "O3": "1 I at 1.81 Å and 3 Na (1 at 2.35, 1 at 2.38 and 1 at 2.46 Å)", "O4": "1 H at 1.00 Å, 1 I at 1.95 Å and 1 Na at 2.45 Å", "O6 and O9": "1 V at 1.62 to 1.69 Å and 1 Na at 2.37 to 2.52 Å", "O7": "1 I at 1.90 Å, 2 V at 2.07 and 2.62 Å and 2 Na at 2.42 and 2.96 Å", "O8 and O12": "2 H at 0.98 to 0.99 Å (104 to 106° apart) and 1 Na at 2.38 to 2.41 Å", "O10": "1 V at 1.86 Å, 1 I at 1.94 Å (V–O–I 115°) and 1 Na at 2.28 Å", "O11": "2 H at 1.79 and 1.82 Å (bonded to other atoms), 1 I at 1.83 Å and 1 Na at 2.57 Å", "O13": "1 H at 1.72 Å (bonded to another atom), 1 I at 1.90 Å, 1 V at 1.98 Å (I–O–V 103°) and 1 Na at 2.44 Å"}, "shortest_distances_of_other_pairs_Å": {"Na–V": 3.14, "Na–Na": 3.45, "V–V": 3.74}, "lowest_mixture_of_other_formulas": [{"formula": "H2O", "space_group": "R-3", "share_of_atoms": 0.414, "formation_energy_eV_per_atom": -1.067, "structure_is_from": "the Materials Project"}, {"formula": "Na3VO4·3H2O", "space_group": "R3", "share_of_atoms": 0.293, "formation_energy_eV_per_atom": -1.706, "structure_is_from": "the Materials Project"}, {"formula": "NaIO3", "space_group": "Pnma", "share_of_atoms": 0.172, "formation_energy_eV_per_atom": -1.011, "structure_is_from": "the Materials Project"}, {"formula": "NaVO3", "space_group": "C2/c", "share_of_atoms": 0.086, "formation_energy_eV_per_atom": -2.52, "structure_is_from": "the Materials Project"}, {"formula": "O2", "space_group": "C2/m", "share_of_atoms": 0.035, "formation_energy_eV_per_atom": -0.068, "structure_is_from": "the Materials Project"}], "energy_above_that_mixture_meV_per_atom": -7}, "structure": {"cell": {"a": 6.049, "b": 8.719, "c": 11.277, "alpha": 70.55, "beta": 84.98, "gamma": 82.33}, "sites": [["Na", "2i", 0.0854, 0.2336, 0.423], ["Na", "2i", 0.093, 0.4724, 0.8522], ["Na", "2i", 0.1829, 0.0799, 0.1546], ["V", "2i", 0.4432, 0.8135, 0.4657], ["H", "2i", 0.0714, 0.8188, 0.065], ["H", "2i", 0.0886, 0.4319, 0.6133], ["H", "2i", 0.1598, 0.5775, 0.3621], ["H", "2i", 0.1691, 0.1299, 0.9006], ["H", "2i", 0.1971, 0.1453, 0.6993], ["H", "2i", 0.3164, 0.5997, 0.9871], ["H", "2i", 0.3532, 0.4163, 0.0754], ["H", "2i", 0.3978, 0.8483, 0.0059], ["H", "2i", 0.4084, 0.7541, 0.1493], ["H", "2i", 0.4122, 0.377, 0.6792], ["H", "2i", 0.4916, 0.5217, 0.7118], ["I", "2i", 0.3461, 0.8674, 0.72], ["O", "2i", 0.0397, 0.5273, 0.3427], ["O", "2i", 0.0833, 0.1917, 0.9498], ["O", "2i", 0.1036, 0.7553, 0.7567], ["O", "2i", 0.1656, 0.0427, 0.7679], ["O", "2i", 0.2402, 0.504, 0.0331], ["O", "2i", 0.2411, 0.7137, 0.4576], ["O", "2i", 0.2752, 0.9763, 0.5496], ["O", "2i", 0.3387, 0.8547, 0.0879], ["O", "2i", 0.3194, 0.2846, 0.5771], ["O", "2i", 0.4129, -0.0056, 0.3198], ["O", "2i", 0.467, 0.7721, 0.8742], ["O", "2i", 0.4448, 0.4114, 0.7497], ["O", "2i", 0.4738, 0.274, 0.3559]], "relaxed_in": "r²SCAN+rVV10", "before_relaxation": {"source": "a calculated one from the Materials Project", "space_group": "P-1", "cell": {"a": 6.307, "b": 9.031, "c": 11.454, "alpha": 70.05, "beta": 83.9, "gamma": 80.7}, "sites": [["Na", "2i", 0.0781, 0.2319, 0.4263], ["Na", "2i", 0.1013, 0.4752, 0.8526], ["Na", "2i", 0.1742, 0.0729, 0.1597], ["V", "2i", 0.4482, 0.8239, 0.4621], ["H", "2i", 0.0544, 0.8156, 0.0645], ["H", "2i", 0.1011, 0.4231, 0.6185], ["H", "2i", 0.1452, 0.5657, 0.3542], ["H", "2i", 0.1853, 0.1358, 0.9047], ["H", "2i", 0.2064, 0.1348, 0.7035], ["H", "2i", 0.3089, 0.5911, 0.9893], ["H", "2i", 0.3484, 0.4097, 0.0749], ["H", "2i", 0.3763, 0.8409, 0.0061], ["H", "2i", 0.3859, 0.7514, 0.15], ["H", "2i", 0.4263, 0.3714, 0.6802], ["H", "2i", 0.4948, 0.5183, 0.7076], ["I", "2i", 0.3494, 0.8618, 0.7213], ["O", "2i", 0.0198, 0.5199, 0.3449], ["O", "2i", 0.0935, 0.1976, 0.9507], ["O", "2i", 0.1111, 0.7582, 0.753], ["O", "2i", 0.1733, 0.0344, 0.7725], ["O", "2i", 0.2359, 0.4978, 0.0352], ["O", "2i", 0.2474, 0.7335, 0.4504], ["O", "2i", 0.2849, 0.9795, 0.5503], ["O", "2i", 0.3133, 0.8478, 0.0873], ["O", "2i", 0.3193, 0.2756, 0.5868], ["O", "2i", 0.4138, 0.0079, 0.3162], ["O", "2i", 0.4595, 0.7616, 0.8768], ["O", "2i", 0.4609, 0.4079, 0.7477], ["O", "2i", 0.4747, 0.2765, 0.3588]]}}, "notes_on_the_results": {"notes": ["DFT reaches this structure both by itself and after a learned potential has taken the relaxation's first steps. No distortion of lower symmetry was looked for, except any that an order of spins or orbitals brings, so the crystal may be unstable against one.", "Through its 7 O, Na1 shares a face with 1 V, edges with 2 Na, 1 V and 1 I, and corners with 1 Na, 2 V and 2 I. Through its 6 O, Na2 shares edges with 2 Na, and corners with 2 Na (Na–O–Na 113 to 118°) and 1 I. Through its 6 O, Na3 shares edges with 2 I, and corners with 3 Na (Na–O–Na 99 to 118°) and 1 V. Through its 6 O, V shares a face with 1 Na, edges with 1 Na, 1 V and 2 I, and corners with 3 Na. Through its 6 O, I shares edges with 3 Na and 2 V, and corners with 3 Na.", "The strongest bonds, judged by their lengths, form layers, and the shortest contact between those is H–O at 1.71 Å. Between atoms other than H it is O–O at 2.69 Å.", "The formation energy is relative to bcc Na, bcc V, H₂ molecules, solid I₂ and O₂ molecules.", "The relaxed crystal is itself among the listed phases, one from the Materials Project, and the Materials Project or the COD lists a sample in its space group.", "No moments survive from a start with parallel spins.", "The band gap is indirect, from the zone-boundary point k = (0, 0, 0.5) to Γ. At their nearest, the two edges' k-points lie 0.30 Å⁻¹ apart. The least direct gap lies at a point near k = (0.04, 0.22, 0.02). Here k is in the reciprocal axes of the conventional cell."]}, "run_times": {"relaxation_and_ground_state": ["The learned potential PET-OMat, first guess at the structure, which DFT may not use (58 atoms): 15 s on 4 vCPUs (Intel Xeon).", "r²SCAN+rVV10 single point, 3 runs (58 atoms): from 8 s (12 k-points) to 21 s (24 k-points, spin-polarised) on 16 vCPUs (AMD EPYC), summing to 47 s.", "r²SCAN+rVV10 relaxation, 4 runs (58 atoms): from 15 s (12 k-points, 7 steps) to 33 s (24 k-points, 11 steps) on 16 vCPUs (AMD EPYC), summing to 97 s.", "r²SCAN+rVV10 single point with band energies, 2 runs (58 atoms, 24 k-points): 21 s (bands at 37 k-points) and 31 s (bands at 81 k-points) on 16 vCPUs (AMD EPYC).", "r²SCAN+rVV10+SOC single point with band energies (58 atoms, 12 k-points, bands at 16 k-points): 27 s on 16 vCPUs (AMD EPYC).", "Together these used 60 vCPU-minutes."]}}